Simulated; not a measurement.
{"formula": "CaNi2O4", "space_group": "P2/c", "property": "band gap and magnetic moments under pressure", "method": {"name": "r²SCAN+U (U = 2.4 eV on Ni), from cells of slightly less and more volume with the shape and atoms relaxed, at 0 K", "program": "dft", "known_error": "In our tests of r²SCAN on nine mostly stiff crystals without moments, the gap's dE/d ln V was on average 1.0 eV from the measured one and its dE/dP 7 meV per GPa, though a soft crystal's error per GPa can be many times that, and those tests say nothing of a magnet's slopes."}, "notes": ["The remaining notes are on the crystal's structure and ground state.", "In our tests on oxides, the gap in r²SCAN with a U missed measured ones by 0.5 eV on average, and was about as often too wide as too narrow.", "r²SCAN+U can choose the wrong magnetic order, or give one to a crystal that really has none.", "With a U, an order of the d orbitals can distort a crystal far more than it really does."], "caution": "Some of these results are doubtful; see the notes after them.", "values": {"gap_slope_with_pressure_meV_per_GPa": 2.1, "gap_slope_with_log_volume_eV": -0.29, "least_direct_gap_slope_with_log_volume_eV": -0.42, "log_moment_slope_with_log_volume": 0.66, "hydrostatic_bulk_modulus_GPa": 138}, "structure": {"cell": {"a": 5.841, "b": 4.939, "c": 11.923, "beta": 114.74}, "sites": [["Ca", "2e", 0, 0.1367, 0.25], ["Ca", "2f", 0.5, 0.5277, 0.25], ["Ni", "2a", 0, 0, 0], ["Ni", "2d", 0.5, 0, 0], ["Ni", "4g", 0.2415, 0.4962, 0.9915], ["O", "4g", 0.1161, 0.3222, 0.0987], ["O", "4g", 0.1967, 0.1741, 0.9033], ["O", "4g", 0.3019, 0.1838, 0.586], ["O", "4g", 0.3861, 0.3276, 0.3969]], "relaxed_in": "r²SCAN+U (U = 2.4 eV on Ni)", "starting_structure": "a calculated one from the Materials Project"}, "ground_state": {"method": "r²SCAN+U", "program": "dft", "energy_above_hull_meV_per_atom": 7, "band_gap_eV": 0.74, "magnetic_order": "ferrimagnetic", "kind_of_order_is_decided_in_this_method": false}, "notes_on_the_results": {"notes": ["With 2% less and more volume (steps of 0.02 in ln V), and the shape and atoms relaxed, in the same magnetic order, the pressure changes by +2.88 and −2.64 GPa, which is a bulk modulus of 138 GPa. Each 1% of volume changes a by 0.36%, b by 0.27% and c by 0.43%, and the angles too.", "The r²SCAN+U gap changes by +6 meV when squeezed and by −5 meV when stretched, so dE/d ln V is −0.29 eV and dE/dP is 2.1 meV per GPa.", "The least direct gap changes by +9 meV when squeezed and by −8 meV when stretched, so its dE/d ln V is −0.42 eV and its dE/dP is 3.1 meV per GPa.", "The integral of the spin density's size, which is 0.37 μB per atom, changes by −1.28% when squeezed and by +1.35% when stretched, so d ln m/d ln V is 0.66. The net moment doesn't change.", "A slope of under 1 eV in the volume is within the method's error, so even its sign is unsure.", "The remaining notes are on the crystal's structure and ground state.", "The crystal's relaxation began in space group Pmmn with 28 atoms in the primitive cell, and didn't keep that symmetry.", "The magnetic order is undecided, since the lowest states are too close to rank with confidence.", "The gap depends on the order: in r²SCAN+U and on the same k-points, another state, with a net moment of 1.5 μB per formula unit, has a gap that is 0.25 eV narrower.", "Against the structure on which the magnetic orders were first compared, the lowest one's relaxation strains the crystal by up to 4.4% and shifts atoms by up to 0.27 Å."]}, "run_times": {"this_property": ["r²SCAN+U relaxation in a fixed cell, 7 runs (28 atoms, 128 k-points, spin-polarised): from 44 s (2 steps) to 1.8 min (5 steps) on 16 vCPUs (AMD EPYC), summing to 10 min.", "r²SCAN+U single point with band energies, 3 runs (28 atoms, 128 k-points, spin-polarised): from 37 s (bands at 46 k-points) to 47 s (bands at 47 k-points) on 16 vCPUs (AMD EPYC), summing to 2.1 min.", "Together these used 3.3 vCPU-hours."]}}